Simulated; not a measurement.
{"formula": "La3Ag3In8", "space_group": "Immm", "property": "electric field gradients and quadrupole couplings", "method": {"name": "r²SCAN", "program": "dft", "known_error": "In our tests on 74 crystals, 83 quadrupole couplings of various elements lay typically 10% from the measured ones, and within 25% four times in five, though small ones can be far off."}, "notes": ["The gradients are for atoms at rest. Vzz is the tensor's principal value of largest size. A coupling is the size of eQVzz/h, for the isotope's tabulated quadrupole moment Q (Stone, IAEA, INDC(NDS)-0833, 2021). A site's number counts its element's sites in the structure's order.", "Spin–orbit coupling is left out, which can move the gradients at and beside In. In our tests it moved some heavy elements' by next to nothing, and Bi's in Bi₂Se₃ by over half."], "caution": "Some of these results are doubtful; see the notes after them.", "values": {"sites": {"La1": {"Vzz_1e21_V_per_m2": 5.23, "asymmetry": 0.88, "isotope": "139La", "quadrupole_coupling_size_MHz": 26.1, "highest_NQR_line_MHz": 5.13}, "La2": {"Vzz_1e21_V_per_m2": 5.42, "asymmetry": 0.28, "isotope": "139La", "quadrupole_coupling_size_MHz": 27.0, "highest_NQR_line_MHz": 5.74}, "Ag1": {"Vzz_1e21_V_per_m2": 2.22, "asymmetry": 0.56}, "Ag2": {"Vzz_1e21_V_per_m2": 2.15, "asymmetry": 0.2}, "In1": {"Vzz_1e21_V_per_m2": -8.45, "asymmetry": 0.76, "Vzz_axis": "at 48° to its shortest bond (to Ag)", "isotope": "115In", "quadrupole_coupling_size_MHz": 158, "highest_NQR_line_MHz": 25.0}, "In2": {"Vzz_1e21_V_per_m2": -4.94, "asymmetry": 0.92, "Vzz_axis": "along a", "isotope": "115In", "quadrupole_coupling_size_MHz": 92.1, "highest_NQR_line_MHz": 14.3}}}, "structure": {"cell": {"a": 4.853, "b": 10.309, "c": 14.01}, "sites": [["La", "2a", 0, 0, 0], ["La", "4i", 0, 0, 0.2956], ["Ag", "2d", 0.5, 0, 0.5], ["Ag", "4h", 0, 0.1647, 0.5], ["In", "8l", 0, 0.2918, 0.1356], ["In", "8l", 0, 0.3615, 0.3498]], "relaxed_in": "r²SCAN", "starting_structure": "a calculated one from the Alexandria database"}, "ground_state": {"method": "r²SCAN", "program": "dft", "energy_above_hull_meV_per_atom": 1, "magnetic_order": "none"}, "notes_on_the_results": {"notes": ["By Löwdin's projections, In1's p orbital along the axis of Vzz holds 0.82 electrons, and the two across it 0.72 each on average; In2's p orbital along the axis of Vzz holds 0.77 electrons, and the two across it 0.74 each on average. These counts move charge from anions to cations, so they compare only between sites with like neighbours, and to about 0.03 electron. In our tests an imbalance of under 0.2 electron followed the gradient poorly.", "At La1, La2, Ag1 and Ag2, a coarser mesh of k-points may change the gradient by up to a quarter, or by 0.04 × 10²¹ V/m² where it is small.", "Where the asymmetry is near 1, Vzz's sign and axis say little."]}, "run_times": {"this_property": ["r²SCAN single point with electric field gradients, 2 runs (14 atoms): 17 s (288 k-points) and 28 s (640 k-points) on 16 vCPUs (AMD EPYC).", "r²SCAN single point (14 atoms, 288 k-points): 21 s on 16 vCPUs (AMD EPYC).", "Together these used 18 vCPU-minutes."]}}